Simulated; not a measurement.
{"formula": "Sc4MgIn5", "space_group": "P4/mmm", "property": "orbital make-up of the electronic states", "method": {"name": "r²SCAN, with Löwdin's projections of the states", "program": "our DFT code", "known_error": "In our tests on 61 crystals, our DFT code and VASP agreed within 0.05 eV on a centre and 1 point on a share nine times in ten, but another choice of orbitals often changes a share by 10 to 60% of itself, and typically moves a centre by 0.1 eV, or by 0.3 for an early metal's d and 0.7 for a metal's p."}, "notes": ["Our DFT code projects the states on free atoms' orbitals, made orthogonal by Löwdin's method, and our own script averages over energy, so counts and shares are approximate.", "A shell's centre is the mean energy of the middle 80% of its filled states, over all its element's atoms, and its marks are the means around their 10% and 90% points. Its count includes its share of the bonds, so a formally empty shell has one too.", "Energies are from the Fermi level, and states are counted down to −17 eV. A shell may have gaps between its marks, so its centre is a mean and needn't be a level. Weight in a distant band can pull a mark far out, and the centre too.", "Densities of states are of both spins, and are converged to about 5%, except beside narrow peaks and in dips. Those at the Fermi level are averaged over about 0.1 eV, so beside a steep edge they take in its tail.", "The rest of the states lies in shells that aren't named, such as most elements' outer s, or in no orbital, as between the atoms. Most metals' empty p shells aren't projected on, so their neighbours' counts and shares take in part of that weight.", "The d shell of Sc is wide enough to take in part of the neighbours' states, so its weight in the filled states and at the Fermi level can be too high.", "These states are calculated without spin–orbit coupling, which would split In 5p.", "The remaining notes are on the crystal's structure and ground state.", "r²SCAN can give a metal moments that are too large, or that the real one lacks, and can choose the wrong order."], "caution": "The crystal's structure or ground state is in some doubt; see the notes after the results.", "structure": {"cell": {"a": 3.199, "c": 21.822}, "sites": [["Sc", "2g", 0, 0, 0.2008], ["Sc", "2g", 0, 0, 0.4004], ["Mg", "1a", 0, 0, 0], ["In", "1d", 0.5, 0.5, 0.5], ["In", "2h", 0.5, 0.5, 0.1003], ["In", "2h", 0.5, 0.5, 0.3004]], "relaxed_in": "r²SCAN", "starting_structure": "a calculated one from the Alexandria database"}, "values": {"filled_shells": {"Sc 3d": {"electrons_per_atom": 1.9, "centre_eV": -1.45, "lower_mark_eV": -4.6, "upper_mark_eV": -0.2}, "In 5s": {"electrons_per_atom": 1.2, "centre_eV": -5.87, "lower_mark_eV": -8.2, "upper_mark_eV": -2.5}, "In 5p": {"electrons_per_atom": 2.5, "centre_eV": -2.68, "lower_mark_eV": -6.4, "upper_mark_eV": -0.7}}, "states_at_the_fermi_level_per_eV_per_atom": 0.6, "mean_states_per_eV_per_atom_in_ranges_from_the_fermi_level": {"−1.5 to 0 eV": 0.57, "−0.3 to 0 eV": 0.51, "0 to 0.3 eV": 0.52, "0 to 1.5 eV": 0.7}, "shares_at_the_fermi_level_percent": {"Sc 3d": 61, "In 5p": 28, "In 5s": 4, "the rest": 8}, "states_at_the_fermi_level_per_eV_per_atom_of_its_element": {"Sc 3d": 0.91, "In 5s": 0.046, "In 5p": 0.33}}, "ground_state": {"method": "r²SCAN", "program": "our DFT code", "energy_above_hull_meV_per_atom": 51, "magnetic_order": "antiferromagnetic", "kind_of_order_is_decided_in_this_method": false}, "notes_on_the_results": {"notes": ["Within 1.5 eV of the Fermi level the density of states, per eV and atom and averaged over about 0.1 eV, is highest (1.05) at +1.20 eV. Within 1.5 eV of the Fermi level it is lowest (0.44) at −0.25 eV.", "The remaining notes are on the crystal's structure and ground state.", "The magnetic order is undecided, since the lowest states are too close to rank with confidence."]}, "run_times": {"this_property": ["Our DFT code, r²SCAN single point with density of states (10 atoms, 363 k-points, 1,323-point k-mesh for the density of states, spin-polarised): 69 s on 16 vCPUs (AMD EPYC)."]}}